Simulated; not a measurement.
{"formula": "Sr3AlAs3", "space_group": "Pnma", "property": "band gap", "method": {"name": "HSE06, without phonons or spin–orbit coupling, but for the values that name the coupling", "program": "dft", "known_error": "In our tests on 150 semiconductors to which it gave 1 to 4 eV, HSE06 missed the measured gap by 0.3 eV on average, and was up to about 1 eV too narrow in ionic ones."}, "notes": ["In our tests on 16 gaps under 4 eV, HSE06 with the coupling was 0.2 eV narrower than measured on average, and it can be 1 eV narrower in an ionic crystal."], "values": {"band_gap_eV": 1.2, "gap_type": "direct", "valence_top_at": "Γ", "conduction_bottom_at": "Γ", "least_direct_gap_eV": 1.2, "band_gap_with_spin_orbit_eV": 1.15}, "structure": {"cell": {"a": 12.951, "b": 4.364, "c": 13.847}, "sites": [["Sr", "4c", 0.0761, 0.25, 0.105], ["Sr", "4c", 0.2752, 0.25, 0.292], ["Sr", "4c", 0.3612, 0.25, -0.0018], ["Al", "4c", 0.0593, 0.25, 0.7043], ["As", "4c", 0.0379, 0.25, 0.3454], ["As", "4c", 0.0934, 0.25, 0.8817], ["As", "4c", 0.2348, 0.25, 0.6261]], "relaxed_in": "r²SCAN+rVV10", "starting_structure": "a guess, made by putting other elements into another crystal's structure, and relaxing or resizing it with learned potentials"}, "ground_state": {"method": "r²SCAN+rVV10", "program": "dft", "energy_above_hull_meV_per_atom": 14, "band_gap_eV": 0.92, "magnetic_order": "none"}, "notes_on_the_results": {"notes": ["The gap with spin–orbit coupling is HSE06's, less the 0.05 eV that the coupling takes from the gap in r²SCAN on this structure.", "The remaining notes are on the crystal's structure and ground state.", "The crystal lies 14 meV per atom above another structure of this formula, a measured one (COD 1540506) in space group Cmce."]}, "run_times": {"this_property": ["HSE06 single point with band energies (28 atoms, 12 k-points, bands at 2 k-points): 49 s on 32 vCPUs (AMD EPYC).", "r²SCAN single point (28 atoms, 12 k-points): 24 s on 4 vCPUs (AMD EPYC).", "r²SCAN single point (28 atoms, 48 k-points): 17 s on 16 vCPUs (AMD EPYC).", "r²SCAN single point with band energies, 2 runs (28 atoms, 32 k-points): 14 s (bands at 4 k-points) and 38 s (bands at 66 k-points) on 16 vCPUs (AMD EPYC).", "r²SCAN+SOC single point with band energies (28 atoms, 24 k-points, with a search for the band edges over many further k-points): 38 s on 16 vCPUs (AMD EPYC).", "Together these used 56 vCPU-minutes.", "Of these, the runs added for a study of the band edges with spin–orbit coupling (methods run: r²SCAN, r²SCAN+SOC) used 30 vCPU-minutes.", "A calculation may also rest on runs that weren't added for it."]}}